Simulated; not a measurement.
{"material": "Y on ZnTe(001)", "family": "semiconductors under one contact", "design": {"semiconductor": "ZnTe", "face": "(001)", "contact": "Y"}, "name": "Y on ZnTe(001)", "semiconductor": "ZnTe", "semiconductor_face": "(001)", "contact": "Y", "contact_structure": "hcp", "contact_space_group": "P6_3/mmc", "spin": "none, so any magnetic order is left out", "terminating_element": null, "segregated_element": null, "method": "Periodic cells of alternating semiconductor and contact, each with two interfaces and its own orientation of the contact, which takes the strain. The learned potential PET-MAD chose each cell's endings and arrangement. Our DFT code then relaxed all but the semiconductor's middle in r²SCAN (PAW, 480 eV). A barrier joins r²SCAN's Fermi level to the bulk's HSE06 band edges through the electrostatic potential in that middle, with spin–orbit coupling in the valence edge. It and the interface energy are means of the cell's two interfaces. The interface energy is against the bulk semiconductor and the strained contact, whose strain energy is the learned potential's, at the chemical potentials given, which are in the middle of any range that is left free, and against the pure element for any added atoms. That with no reservoir has each cell at the potentials that favour it least, of those that the two crystals allow. A relaxation has settled once its forces are under 0.12 eV/Å and the next step promises under 0.03 eV, or once they are under 0.35 eV/Å and two steps have gained under 0.03 eV.", "check_against_measurements": {"summary": "The calculated electron barriers were compared with 84 published values, for cleanly laid metals and a few silicides on 16 semiconductors, and their difference between two semiconductors under one contact was 0.42 eV off (root mean square), or 0.38 eV without two partly finished cases. Diamond, SiC, GaN and ZnO were then set aside, as their barriers had been 0.6 to 1.2 eV off in separate checks of changing the contact, and on the other eleven it was 0.30 eV off, against 0.58 eV for predicting none, with barriers that were 0.16 eV too low on average, and nearly 0.4 eV on ZnS, ZnTe and CdTe. The difference between two contacts on one III–V crystal was worse than predicting none, and so was that between two nitrides or other such compounds on Si or Ge. On Ge, counting a later comparison, six of the seven contacts that were calculated under 0.35 eV measure 0.49 to 0.60. The ordered alloys, InAs, GaSb, AlSb, AlP, BP, BAs, BeTe, CdSe, the polar faces of CdS, compound contacts on any of these but Si and Ge, hole barriers, interface energies and the effect of changing the face are unchecked.", "properties": {"electron barrier": {"bar": "missed, with an error in a change of 0.42 eV, against a bar of 0.40 and 1.50 for predicting no change, once two partly finished cases are counted", "least_change_taken_as_resolved": "0.45 eV"}}, "failed": {"a barrier's change between two contacts on one III–V crystal": "an error in a change of 0.22 eV, against a bar of 0.40 and 0.17 for predicting no change", "a barrier's change between two nitrides or other such compounds on Si or Ge": "an error in a change of 0.36 eV, against a bar of 0.40 and 0.26 for predicting no change"}}, "notes": ["every interface is clean and at 0 K; the search lets the outer 3 to 4 Å of each crystal mix, which for a reactive metal can take up most or all of the contact, as that may be only 11 Å thick", "the search is short and can miss the lowest arrangement, and the barriers have no image lowering or band bending", "the k-mesh is shifted to leave out the zone's centre, so states at a band's very edge aren't sampled; a negative barrier means that the Fermi level lies in the band, and its size is rough", "VASP supplied the band edges' small steps from the k-mesh to the true extrema, and the spin–orbit shift"], "caution": "Some of these results are doubtful; see the notes after them.", "electron_barrier_eV": 0.71, "hole_barrier_eV": 1.25, "hse06_band_gap_eV": 1.96, "interface_energy_J_per_m2": -2.45, "interface_energy_with_no_reservoir_J_per_m2": -1.97, "values_are": "means over the cells", "cells_without_a_result": 0, "barrier_standard_error_eV": 0.29, "barrier_standard_error_is": "from the difference between a cell's two interfaces", "chemical_potentials_against_the_elements_eV": {"Zn": -0.57, "Te": -0.57, "Y": 0.0}, "cells": [{"contact_face": "(0001)", "contact_strains_percent": [-0.4, -4.2], "area_angstrom2": 56.1, "formula": "Te30Y24Zn24", "electron_barrier_eV": 0.71, "hole_barrier_eV": 1.25, "interface_energy_J_per_m2": -2.45, "rough_electron_barriers_at_the_semiconductors_upper_and_lower_faces_from_the_field_in_its_middle_eV": [0.42, 1.0], "depth_of_the_deepest_atom_whose_bonding_differs_from_the_bulks_angstrom": 4.6, "k_mesh": [6, 4, 1], "largest_force_eV_per_angstrom": 0.091, "relaxation_settled": true, "thickest_mixed_layer_angstrom": 4.5, "contact_atoms": 24, "contact_atoms_over_3.6_angstrom_from_the_semiconductors": 5, "structure_from_the_learned_potential": {"lattice_angstrom": [[4.324, 4.324, 0.0], [-8.647, 4.324, 0.0], [-3.573, 2.513, 40.912]], "species": ["Y", "Y", "Y", "Y", "Y", "Zn", "Zn", "Te", "Te", "Y", "Y", "Y", "Te", "Te", "Te", "Y", "Y", "Zn", "Te", "Te", "Te", "Zn", "Zn", "Zn", "Te", "Te", "Te", "Zn", "Zn", "Zn", "Te", "Te", "Te", "Zn", "Zn", "Zn", "Te", "Te", "Te", "Zn", "Zn", "Zn", "Te", "Te", "Te", "Zn", "Zn", "Zn", "Te", "Te", "Te", "Zn", "Zn", "Zn", "Te", "Te", "Te", "Zn", "Zn", "Y", "Y", "Y", "Zn", "Te", "Y", "Te", "Te", "Te", "Y", "Y", "Y", "Y", "Y", "Y", "Y", "Y", "Y", "Y"], "cartesian_positions_angstrom": [[-1.223, 4.937, -19.009], [-3.831, 7.543, -19.032], [1.405, 2.154, -18.839], [-4.643, 4.005, -18.854], [-2.044, 1.445, -18.427], [-4.395, 5.965, -16.665], [-0.236, 2.236, -16.353], [-0.096, 6.372, -16.387], [2.388, 3.427, -16.215], [-6.735, 4.13, -15.814], [-2.349, 4.334, -15.741], [-2.416, 1.219, -14.0], [-4.506, 4.551, -13.517], [-0.476, 3.69, -13.296], [-4.119, 8.42, -13.173], [-1.917, 6.427, -12.166], [-6.568, 6.399, -12.143], [-3.3, 2.296, -11.193], [2.169, 4.277, -10.022], [-6.408, 4.28, -9.943], [-2.194, 4.421, -9.886], [-4.32, 8.64, -8.461], [0.033, 4.281, -8.422], [-4.314, 4.369, -8.313], [-4.33, 6.535, -6.858], [0.001, 2.133, -6.899], [0.009, 6.466, -6.891], [-2.162, 2.162, -5.35], [-2.162, 6.486, -5.35], [2.162, 2.162, -5.35], [-2.162, 4.324, -3.822], [-6.486, 4.324, -3.822], [2.162, 4.324, -3.822], [0.0, 0.0, -2.293], [0.0, 4.324, -2.293], [-4.324, 4.324, -2.293], [0.0, 2.162, -0.764], [0.0, 6.486, -0.764], [-4.324, 6.486, -0.764], [-2.162, 6.486, 0.764], [2.162, 2.162, 0.764], [-2.162, 2.162, 0.764], [-6.486, 4.324, 2.293], [2.162, 4.324, 2.293], [-2.162, 4.324, 2.293], [0.0, 4.324, 3.822], [-4.324, 4.324, 3.822], [0.0, 0.0, 3.822], [0.0, 6.486, 5.35], [-4.324, 6.486, 5.35], [0.0, 2.162, 5.35], [2.165, 2.188, 6.851], [-2.136, 2.131, 6.86], [-2.199, 6.488, 6.876], [2.182, 4.275, 8.46], [-2.192, 4.3, 8.443], [-6.506, 4.399, 8.491], [-0.123, 6.511, 8.938], [-6.415, 6.472, 10.576], [0.006, 0.095, 10.762], [-0.001, 4.217, 10.765], [-4.173, 4.374, 10.86], [-2.034, 6.55, 10.96], [-2.212, 2.077, 11.679], [-6.229, 6.595, 13.307], [-0.122, 4.062, 13.929], [-8.339, 4.472, 14.005], [-3.886, 4.688, 14.017], [-2.42, 1.782, 14.802], [-5.789, 4.02, 16.275], [-1.828, 4.958, 16.421], [0.697, 2.423, 16.468], [-4.638, 7.145, 16.5], [-6.235, 5.791, 19.297], [-2.708, 6.772, 19.314], [-0.157, 4.164, 19.305], [-1.156, 0.745, 18.937], [-3.642, 3.326, 18.967]]}, "structure_relaxed_in_r2scan": {"lattice_angstrom": [[4.324, 4.324, 0.0], [-8.647, 4.324, 0.0], [-3.624, 2.456, 40.844]], "species": ["Y", "Y", "Y", "Y", "Y", "Zn", "Zn", "Te", "Te", "Y", "Y", "Y", "Te", "Te", "Te", "Y", "Y", "Zn", "Te", "Te", "Te", "Zn", "Zn", "Zn", "Te", "Te", "Te", "Zn", "Zn", "Zn", "Te", "Te", "Te", "Zn", "Zn", "Zn", "Te", "Te", "Te", "Zn", "Zn", "Zn", "Te", "Te", "Te", "Zn", "Zn", "Zn", "Te", "Te", "Te", "Zn", "Zn", "Zn", "Te", "Te", "Te", "Zn", "Zn", "Y", "Y", "Y", "Zn", "Te", "Y", "Te", "Te", "Te", "Y", "Y", "Y", "Y", "Y", "Y", "Y", "Y", "Y", "Y"], "cartesian_positions_angstrom": [[-1.254, 4.962, -19.032], [-3.853, 7.563, -18.957], [1.342, 2.129, -18.86], [-4.645, 4.028, -18.847], [-2.07, 1.446, -18.397], [-4.379, 5.956, -16.598], [-0.244, 2.064, -16.344], [-0.121, 6.416, -16.405], [2.37, 3.411, -16.278], [-6.754, 4.15, -15.811], [-2.266, 4.297, -15.763], [-2.397, 1.209, -14.072], [-4.53, 4.618, -13.552], [-0.473, 3.697, -13.262], [-4.138, 8.399, -13.168], [-1.862, 6.436, -12.196], [-6.603, 6.377, -12.125], [-3.306, 2.281, -11.18], [2.162, 4.296, -10.015], [-6.402, 4.276, -9.925], [-2.197, 4.406, -9.889], [-4.323, 8.64, -8.472], [0.02, 4.29, -8.435], [-4.3, 4.378, -8.319], [-4.328, 6.537, -6.845], [0.003, 2.141, -6.893], [0.009, 6.472, -6.878], [-2.162, 2.162, -5.35], [-2.162, 6.486, -5.35], [2.162, 2.162, -5.35], [-2.162, 4.324, -3.822], [-6.486, 4.324, -3.822], [2.162, 4.324, -3.822], [0.0, 0.0, -2.293], [0.0, 4.324, -2.293], [-4.324, 4.324, -2.293], [0.0, 2.162, -0.764], [0.0, 6.486, -0.764], [-4.324, 6.486, -0.764], [-2.162, 6.486, 0.764], [2.162, 2.162, 0.764], [-2.162, 2.162, 0.764], [-6.486, 4.324, 2.293], [2.162, 4.324, 2.293], [-2.162, 4.324, 2.293], [0.0, 4.324, 3.822], [-4.324, 4.324, 3.822], [0.0, 0.0, 3.822], [0.0, 6.486, 5.35], [-4.324, 6.486, 5.35], [0.0, 2.162, 5.35], [2.162, 2.177, 6.873], [-2.111, 2.167, 6.882], [-2.218, 6.502, 6.88], [2.19, 4.305, 8.454], [-2.196, 4.346, 8.482], [-6.526, 4.377, 8.489], [-0.024, 6.462, 8.736], [-6.363, 6.491, 10.574], [0.002, 0.198, 10.764], [-0.054, 4.33, 10.778], [-4.324, 4.184, 10.826], [-2.401, 6.619, 11.552], [-2.221, 2.105, 11.77], [-6.151, 6.539, 13.27], [-0.025, 4.061, 13.928], [-8.349, 4.493, 14.018], [-3.762, 4.773, 13.985], [-2.421, 1.792, 14.984], [-5.742, 4.022, 16.159], [-1.791, 4.971, 16.352], [0.765, 2.365, 16.417], [-4.6, 7.117, 16.488], [-6.216, 5.71, 19.234], [-2.687, 6.736, 19.256], [-0.088, 4.102, 19.232], [-1.146, 0.711, 18.928], [-3.593, 3.205, 18.795]]}}], "notes_on_the_results": {"notes": ["in cell 1 the two interfaces together are rich in the semiconductor's anions, as the search could choose among a face's endings and add atoms; a real contact with fewer to draw on could have another barrier", "in its cell the two crystals have mixed, so the interface isn't abrupt: the barrier there is that of the mixed layer found, and not of the contact's own crystal and face, and the interface energy includes the heat of that reaction, as far as this thin cell and short search let it go", "the search could add or remove atoms at the chemical potentials given, as if from a reservoir, and the interface energy includes what that gained; had the two crystals been their only source, with pure elements left over, the same cells would give −1.97 J/m², or less if those elements reacted in turn", "the calculated gap is 0.2 to 0.4 eV narrower than the measured one"]}, "run_times": ["structure search with the learned potential PET-MAD (78 atoms): 453 s on 16 vCPUs (AMD EPYC).", "r²SCAN relaxation in our DFT code (78 atoms): 67 s on 16 vCPUs (AMD EPYC).", "r²SCAN single point in our DFT code (78 atoms): 439 s on 16 vCPUs (AMD EPYC)."]}